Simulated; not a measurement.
{"material": "amorphous Zn₃₈Sn₃₇In₂₅ oxide", "family": "amorphous oxide semiconductors", "design": {"base": "Sn", "second": "In", "second_percent": 25, "third": "Zn", "third_percent": 38, "fourth": null, "fourth_percent": 0}, "nominal_atomic_percent": {"In": 10.02, "O": 59.92, "Sn": 14.83, "Zn": 15.23}, "method": "The learned potential PET-MAD-S 1.6 cooled 6 melts of about 100 atoms (starting temperature 3000 to 3700 K) at 67 to 81 K/ps, with its pressure corrected to DFT's, to 45% of their starting temperature, and then to 300 K in a few ps. r²SCAN+rVV10 then relaxed each glass's atoms and volume at 0 K. Springs kept the hot anions from pairing. So fast a quench leaves more disorder than a real glass has, and the composition may really crystallise or unmix. VASP then calculated the cells in r²SCAN+rVV10 at one k-point, without spin. A cell counts as relaxed if no force is over 0.15 eV/Å. A learned potential proposes how the ions follow a strain or a field, and directions in which it slides are pinned. That can leave one cell's modulus a fifth too high. The moduli are Voigt's averages, an upper bound. Neighbours are counted within 1.32 times the cation's usual distance to its three nearest anions, and their means are over the cations. The mean bond length averages each kind of bond's median. The formation energy is from the elements' crystals and molecules, whose runs had their own cutoff and k-meshes, with no correction. The electrons' responses are plain r²SCAN's. ε∞ is from our DFT code, by perturbation theory on a 3×3×3 mesh, with the cells as VASP had relaxed them. The ions' part of κ is VASP's, with Born charges from a finite field at one k-point. The spectrum is VASP's, of independent electrons on a 3×3×3 mesh, with the empty bands raised by HSE06's shift. Tauc's line is fitted where α is 30,000 to 200,000 per cm, and no gap is given where it ends well below the cells' lowest transitions. The index is at 633 nm, from our DFT code's ε∞, with that spectrum's dispersion.", "check_against_measurements": {"summary": "Against measurements on dense films and bulk glasses of oxides and oxynitrides, this method's mean error, and its root-mean-square error in a change, were: density 1% low and 5% (45 cases); Young's modulus 18% low and 21% (29 cases); index 1% high and 3% (34 cases); dielectric constant κ 3% low and 37% (76 cases); Tauc gap 13% low and 23% (31 cases, and 1 with no value). Over amorphous materials of all sorts, they were 1% high and 2% for 50 bond lengths, and 1% high and 13% for 53 coordination numbers. No formation energy or thermal conductivity was compared. Those cases had ε∞ from VASP's finite field at one k-point, so the index and κ with our DFT code's ε∞ haven't been compared with measurements.", "properties": {"density": {"bar": "met", "least_change_taken_as_resolved": "12%"}, "Young's modulus": {"bar": "missed, with an error in a change of 21% (23% among films), against a bar of 11% and 64% for predicting no change", "least_change_taken_as_resolved": "26%"}, "refractive index": {"bar": "missed, with an error in a change of 4.1% among films, against a bar of 3.5% and 19% for predicting no change", "least_change_taken_as_resolved": "7%"}, "dielectric constant κ": {"bar": "missed, with an error in a change of 37% (45% among films), against a bar of 15% and 90% for predicting no change", "least_change_taken_as_resolved": "57%"}, "mean bond length": {"bar": "missed, with an error in a change of 2.7% among films, against a bar of 2% and 22% for predicting no change", "least_change_taken_as_resolved": "4%"}, "mean coordination number": {"bar": "missed, with an error in a change of 13% (15% among films), against a bar of 10% and 69% for predicting no change", "least_change_taken_as_resolved": "17%"}}}, "density_g_per_cm3": {"mean": 6.416, "standard_error": 0.071, "cells": 6}, "youngs_modulus_gpa": {"mean": 110.081, "standard_error": 6.263, "cells": 6}, "refractive_index": {"mean": 2.143, "standard_error": 0.012, "cells": 4}, "static_dielectric_constant": {"mean": 16.028, "standard_error": 1.074, "cells": 4}, "mean_coordination": {"mean": 5.288, "standard_error": 0.041, "cells": 6}, "mean_bond_length_angstrom": {"mean": 2.073, "standard_error": 0.004, "cells": 6}, "formation_energy_ev_per_atom": {"mean": -1.719, "standard_error": 0.008, "cells": 6}, "reuss_lower_bound_on_youngs_modulus_gpa": 91.785, "neighbours": {"In": {"O": {"number": 5.817, "median_distance_angstrom": 2.165}}, "O": {"In": {"number": 0.972, "median_distance_angstrom": 2.165}, "Sn": {"number": 1.423, "median_distance_angstrom": 2.061}, "Zn": {"number": 1.139, "median_distance_angstrom": 2.009}}, "Sn": {"O": {"number": 5.742, "median_distance_angstrom": 2.061}}, "Zn": {"O": {"number": 4.495, "median_distance_angstrom": 2.009}}}, "notes_on_the_results": {"remarks": ["HSE06's highest filled and lowest empty levels at Γ, which may be a defect's, lie 2.31, 2.10, 1.99, 2.48 eV apart in the cells. It puts the six levels on each side of the gap 1.18 eV further apart, on average, than r²SCAN does.", "No Tauc gap is given, since the fitted line ends below the cells' lowest transitions.", "The cells' own indices are 2.140, 2.131, 2.177, 2.121, and those cells' mean density is 6.445 g/cm³."]}, "run_times": ["r²SCAN response to a field in our DFT code, 4 runs (100 to 102 atoms): 28 to 34 s each on one H100."]}